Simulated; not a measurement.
{"formula": "Mg5Rh6Sb", "space_group": "Immm", "property": "plasma frequency and Fermi velocity", "method": {"name": "r²SCAN", "program": "The DFT code and BoltzTraP2 26.3.1", "known_error": "In our tests on 28 metals, its plasma frequencies missed the measured ones by 13% in the median and were mostly too high, most of all in the magnets Fe and FeSn, at 1.7 and 2.6 times the measured."}, "notes": ["BoltzTraP2 interpolated the bands from 4063 irreducible k-points. The sums over the Fermi surface are at 300 K, without spin–orbit coupling. The plasma frequency is Drude's, unscreened. All electrons are taken to have one mean free path λ, which isn't calculated. Correlations that make electrons heavier are left out."], "values": {"plasma_frequency_eV": 4.83, "rms_fermi_velocity_1e5_m_per_s": 6.61, "resistivity_times_mean_free_path_1e-16_ohm_m2": 14.4, "lowest_plasma_frequency_eV": 4.6, "highest_plasma_frequency_eV": 4.99, "resistivity_times_mean_free_path_along_best_axis_1e-16_ohm_m2": 13.4, "resistivity_times_mean_free_path_along_worst_axis_1e-16_ohm_m2": 15.8}, "structure": {"cell": {"a": 4.395, "b": 6.212, "c": 13.162}, "sites": [["Mg", "2a", 0, 0, 0], ["Mg", "4i", 0, 0, 0.3278], ["Mg", "4j", 0.5, 0, 0.1664], ["Rh", "4h", 0, 0.2444, 0.5], ["Rh", "8l", 0, 0.253, 0.1642], ["Sb", "2d", 0.5, 0, 0.5]], "relaxed_in": "r²SCAN", "starting_structure": "a calculated one from the Alexandria database"}, "ground_state": {"method": "r²SCAN", "program": "dft", "energy_above_hull_meV_per_atom": 0, "magnetic_order": "none"}, "notes_on_the_results": {"notes": ["The plasma frequency is 4.99 eV along b, 4.89 along a and 4.60 along c, with a root mean square of 4.83. On their own k-mesh, these sums have 0.31 states per eV and atom at the Fermi level.", "The resistivity times λ is 13.4 × 10⁻¹⁶ Ω m² along b, 14.3 along a and 15.8 along c, with a harmonic mean of 14.4."]}, "run_times": {"this_property": ["r²SCAN single point with band energies, 13 runs (12 atoms, 243 k-points): from 9 s (bands at 77 k-points) to 33 s (bands at 1,016 k-points) on 16 vCPUs (AMD EPYC), summing to 4.1 min.", "BoltzTraP2, band interpolation and Boltzmann transport, 4 runs (12 atoms): from 5 s (5 bands, 77 irreducible k-points) to 14 s (6 bands, 1,331 irreducible k-points) on 4 vCPUs (AMD EPYC), summing to 34 s.", "BoltzTraP2, band interpolation and Boltzmann transport (12 atoms, 6 bands, 4,063 irreducible k-points): 54 s on 32 vCPUs (Intel Xeon).", "Together these used 97 vCPU-minutes."]}}